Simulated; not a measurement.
{"formula": "WMnRuAl", "space_group": "F-43m", "property": "relaxed structure and formation energy", "method": {"name": "r²SCAN", "program": "dft", "known_error": "On alloys and other crystals with few anions or none in our tests, it missed measured formation enthalpies by 0.05 eV per atom and volumes by 1.5% on average. Its competing phases and elements may have used any of our builds. Put on one zero, their energies agreed within 0.13 meV per atom in nine of ten, but about one magnetic run in fifty ended in another state."}, "notes": ["A learned potential took the relaxation's first steps, and DFT finished it. No distortion of lower symmetry was looked for, except any that an order of spins or orbitals brings, so the crystal may be unstable against one.", "The values with spin–orbit coupling rest on a further run, with no atom moved. All the others leave it out.", "The hull is built from a list of measured and predicted phases of these elements, in the same method. Most of those were relaxed by a learned potential and then loosely by DFT, which in a few left the potential's cell as it was.", "In our tests the cohesive energies of 22 transition metals missed by 0.4 eV per atom on average, and a compound carries its elements' errors in proportion.", "The states at the Fermi level are averaged over about 0.1 eV.", "Our list of phases has no other structure of this formula, so none was compared."], "values": {"formation_energy_eV_per_atom": -0.268, "energy_above_hull_meV_per_atom": 134, "cohesive_energy_eV_per_atom": 5.54, "band_gap_eV": 0.0, "states_at_fermi_level_per_eV_per_atom": 0.14, "unenhanced_sommerfeld_coefficient_mJ_per_K2_per_mol_of_atoms": 0.33, "density_g_per_cm3": 11.41, "volume_Å3_per_atom": 13.35, "magnetic_order": "none", "formation_energy_with_spin_orbit_eV_per_atom": -0.262, "band_gap_with_spin_orbit_eV": 0.0, "states_at_fermi_level_with_spin_orbit_per_eV_per_atom": 0.14, "dimensions_of_bonding": 3, "is_polar": false, "nearest_neighbours_Å": {"Mn–Al": 2.59, "Ru–Al": 2.59, "W–Mn": 2.59}, "neighbours": {"W": "4 Mn at 2.59 Å, 4 Ru at 2.59 Å and 6 Al at 2.99 Å", "Mn": "4 W at 2.59 Å, 4 Al at 2.59 Å and 6 Ru at 2.99 Å", "Ru": "4 Al at 2.59 Å, 4 W at 2.59 Å and 6 Mn at 2.99 Å", "Al": "4 Mn at 2.59 Å, 4 Ru at 2.59 Å and 6 W at 2.99 Å"}, "lowest_mixture_of_other_formulas": [{"formula": "MnRuAl", "space_group": "P-3m1", "share_of_atoms": 0.75, "formation_energy_eV_per_atom": -0.537, "structure_is_from": "our own calculations"}, {"formula": "W", "share_of_atoms": 0.25}], "energy_above_that_mixture_meV_per_atom": 134}, "structure": {"cell": {"a": 5.978}, "sites": [["W", "4a", 0, 0, 0], ["Mn", "4c", 0.25, 0.25, 0.25], ["Ru", "4d", 0.75, 0.75, 0.75], ["Al", "4b", 0.5, 0.5, 0.5]], "relaxed_in": "r²SCAN", "before_relaxation": {"source": "a calculated one from the Open Quantum Materials Database", "space_group": "F-43m", "cell": {"a": 6.013}, "sites": [["W", "4a", 0, 0, 0], ["Mn", "4c", 0.25, 0.25, 0.25], ["Ru", "4d", 0.75, 0.75, 0.75], ["Al", "4b", 0.5, 0.5, 0.5]]}}, "notes_on_the_results": {"notes": ["The formation energy is relative to bcc W, antiferromagnetic δ-Mn (lower in r²SCAN than its usual form), hcp Ru and fcc Al.", "No lower state came from starting with parallel or opposed spins.", "It has no gap, as the valence and conduction bands overlap, by at least 0.44 eV.", "With spin–orbit coupling it has no gap, as the valence and conduction bands overlap by at least 0.49 eV. Without it there is none, as they overlap by at least 0.44 eV. The two overlaps come from different k-points, so a change in them needn't all be the coupling's."]}, "run_times": {"relaxation_and_ground_state": ["The learned potential PET-OMat, first guess at the structure, which DFT may not use (4 atoms): 7 s on 4 vCPUs (AMD EPYC).", "r²SCAN single point, 6 runs: from 5 s (4 atoms, 9×9×9 k-mesh, light settings) to 27 s (8 atoms, 512 k-points, spin-polarised, light settings) on 4 vCPUs (AMD EPYC), summing to 79 s.", "r²SCAN relaxation, 2 runs (4 atoms, 4 steps): 11 s (9×9×9 k-mesh) and 15 s (16×16×16 k-mesh) on 4 vCPUs (AMD EPYC).", "r²SCAN relaxation, 2 runs (8 atoms, 294 k-points, spin-polarised, 8 steps): 17 to 21 s each on 16 vCPUs (AMD EPYC).", "r²SCAN single point, 2 runs (4 atoms, spin-polarised, light settings): 12 s (9×9×9 k-mesh) and 15 s (1,024 k-points) on 4 vCPUs (AMD EPYC).", "r²SCAN single point with band energies, 3 runs (4 atoms, 9×9×9 k-mesh): from 5 s (bands at 19 k-points) to 10 s (bands at 414 k-points) on 4 vCPUs (AMD EPYC), summing to 25 s.", "r²SCAN single point with density of states (4 atoms, 14×14×14 k-mesh): 8 s on 4 vCPUs (AMD EPYC).", "r²SCAN+SOC single point with density of states (4 atoms, 14×14×14 k-mesh): 9 s on 16 vCPUs (AMD EPYC).", "r²SCAN+SOC single point with band energies (4 atoms, 14×14×14 k-mesh, bands at 10 k-points): 16 s on 4 vCPUs (AMD EPYC).", "Together these used 25 vCPU-minutes."]}}